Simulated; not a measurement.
{"formula": "Tl3Mg2NpSe6", "space_group": "C2/m", "property": "Mössbauer parameters", "of": {"nucleus": "237Np"}, "method": {"name": "r²SCAN+rVV10", "program": "dft", "known_error": "In our tests its isomer shifts missed 6 measured ones by 6 mm/s on average, of a range of 92."}, "notes": ["The parameters are for atoms at rest. They are calculated with harder PAW data than usual. Velocities are for the γ ray of 59.54 keV. The coupling is eQVzz, for the ground level's tabulated quadrupole moment Q of +3886 mb (Stone, IAEA, INDC(NDS)-0833, 2021).", "The isomer shift is against NpAl₂, from the density at the nucleus by a straight line that is fitted to the measured shifts of 6 sites. So few sites, of which only one is in a metal, make the known error itself unsure. The one of Np(VI) was missed by 16 mm/s when it was left out of the fit. We haven't compared this nucleus's calculated couplings with measured ones.", "Spin–orbit coupling is left out, which can move the gradients at and beside Tl and Np. In our tests it moved some heavy elements' by next to nothing, and Bi's in Bi₂Se₃ by over half.", "The gradients are those of the magnetic state, whose order, uneven filling of the orbitals or slight distortion can give a site a gradient or an asymmetry that the structure's symmetry forbids.", "The remaining notes are on the crystal's structure and ground state.", "A partly filled 5f shell has several states in r²SCAN, and a calculation can end in one that is up to 0.1 eV per atom above the lowest, with another gap and another ranking of the magnetic orders.", "The ground state's moments on neptunium are the spins alone, without the orbital moments that spin–orbit coupling brings. The real moments on neptunium, and their order, may be quite different, or they may vanish.", "r²SCAN puts the filled 5f levels of neptunium too high and the empty ones too low, so the real gap may be much wider than r²SCAN's. The ground state leaves out spin–orbit coupling, which may narrow or close its gap.", "r²SCAN+rVV10 can choose the wrong magnetic order, or give one to a crystal that really has none."], "structure": {"cell": {"a": 6.953, "b": 11.942, "c": 7.978, "beta": 107.17}, "sites": [["Tl", "2a", 0, 0, 0], ["Tl", "4g", 0, 0.3333, 0], ["Mg", "4h", 0, 0.164, 0.5], ["Np", "2d", 0, 0.5, 0.5], ["Se", "4i", 0.2341, 0, 0.7044], ["Se", "8j", 0.2315, 0.3335, 0.6992]], "relaxed_in": "r²SCAN+rVV10", "starting_structure": "a calculated one from the Alexandria database"}, "values": {"sites": {"Np": {"isomer_shift_mm_per_s": -12, "quadrupole_coupling_mm_per_s": null}}}, "ground_state": {"method": "r²SCAN+rVV10", "program": "dft", "energy_above_hull_meV_per_atom": 53, "magnetic_order": "antiferromagnetic"}, "notes_on_the_results": {"notes": ["At Np the calculation gives a quadrupole coupling eQVzz of +21.47 mm/s, from Vzz = +11.0 at 61° to its shortest bond (to Se) and η = 0.34, with Vzz in 10²¹ V/m².", "No quadrupole coupling is given as a value, since the f shell may be partly filled, and this calculation can't be relied on for which of its orbitals are filled.", "No hyperfine field is given, since at Np it usually comes mostly from the 5f electrons' orbital moment, which needs spin–orbit coupling."]}, "run_times": {"this_property": ["r²SCAN+rVV10 single point with electric field gradients (24 atoms, 147 k-points, spin-polarised, 800 eV cutoff): 10 min on 32 vCPUs (Intel Xeon)."]}}